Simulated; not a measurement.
{"formula": "CaS", "space_group": "Fm-3m", "property": "point defect", "of": {"defect": "F on S's site"}, "method": {"name": "HSE06 supercell at one k-point, with the atoms held where r²SCAN left them after a search in PBEsol, and corrected for its size", "program": "VASP 6.6.1, with our DFT code for the band gap and the permittivities, and pydefect 0.10.1 for the correction", "known_error": "Twenty donors' levels were 0.13 eV from measured ones on average, but the eight deeper than 0.1 eV were 0.3 off and the worst 1.2."}, "notes": ["Charges from +1 to −1 were calculated, in a supercell of 54 atoms whose images lie 12.1 Å apart. There, at one mean-value k-point, away from Γ, VASP relaxed ten defect structures with PBEsol, and then, with r²SCAN, the best at each charge that the defect held. A relaxation stops, often at its first step in the second functional, once it is predicted to gain under 4 meV more in the first or 8 meV in the second, and that gain is counted. One that runs out of steps may have up to 50 meV left. The size correction (after Kumagai and Oba) uses a static permittivity of 10.8.", "Only the nearest neighbours are listed, so longer bonds may be left out.", "The remaining notes are on the crystal's structure and ground state.", "The gap in r²SCAN is typically 20 to 30% too narrow, by our tests."], "caution": "Some of these results are doubtful; see the notes after them.", "structure": {"cell": {"a": 5.696}, "sites": [["Ca", "4a", 0, 0, 0], ["S", "4b", 0.5, 0.5, 0.5]], "relaxed_in": "r²SCAN", "starting_structure": "a measured one from the Crystallography Open Database"}, "values": {"host_band_gap_eV": 3.42, "stable_charges": [1, 0], "transition_levels": [{"charges": "+1/0", "above_valence_band_eV": 3.37, "below_conduction_band_eV": 0.05, "kind": "shallow donor"}]}, "ground_state": {"method": "r²SCAN", "program": "our DFT code", "energy_above_hull_meV_per_atom": 0, "magnetic_order": "none"}, "notes_on_the_results": {"notes": ["VASP then ran HSE06 on two of the defect's structures and on the perfect cell, with the atoms held. Those are the states that were stable in r²SCAN or might become so, and the hybrid hasn't tested any other charge. The valence-band top is the perfect cell's highest level, moved by r²SCAN's step from its k-point to the true top, and the gap of 3.4 eV is HSE06's by our DFT code.", "As the Fermi level rises through the gap, the defect's charge goes from +1 to 0. (+1/0) is shallow: no deeper state of its electron was found, and a hydrogen-like model with a calculated band mass of 0.42 free-electron masses binds it by roughly 0.049 eV. No negative state was found to be stable in the gap.", "Counting from the valence-band top, the study from r²SCAN's energies, in the same gap, has (+1/0) shallow, about 0.049 eV from the conduction-band bottom by a hydrogen-like model.", "At a charge of +1, it has 3 Ca at 2.46 to 2.49 Å, where S had 6 Ca at 2.85 Å (of which 3 Ca are now 3.41 to 3.44 Å away), and lies 0.6 Å off the site.", "In HSE06 some of the charge is in a band at a charge of 0, so that state is left out.", "At a charge of −1 the extra electrons spread widely from each of the search's usual starting structures that settled in PBEsol, whose conduction band lies too low. So three distorted starting structures were relaxed again at a k-point where that band lies 0.29 eV higher. None gave a settled structure with those electrons localised in the gap. A DX centre isn't ruled out.", "These further numbers aren't settled. A state at a charge of 0 isn't counted, since some of the charge is in a band. If it is counted, then by HSE06's own states, at +1 and 0, (+1/0) lies 0.22 eV inside the conduction band. The energy of so spread an electron depends on the cell. At its one k-point, the perfect crystal's lowest empty level lies 0.47 eV above the conduction-band bottom, and the electron gains up to 0.10 eV by exchange with itself.", "A shallow level's depth isn't the hybrid's own, since the model takes its mass and permittivity from the study in r²SCAN. HSE06 often makes so wide a gap too narrow, by a few tenths of an eV or, in the widest, by over 2 eV, so levels may lie further from one edge or both than is given, and one just inside the true gap may be missed."]}, "run_times": {"this_property": ["Our DFT code, r²SCAN single point (2 atoms, 6×6×6 k-mesh): 4 s on 4 vCPUs (AMD EPYC).", "Our DFT code, HSE06 single point (2 atoms, 6×6×6 k-mesh): 4 s on 16 vCPUs (AMD EPYC).", "Our DFT code, r²SCAN single point with band energies (2 atoms, 7×7×7 k-mesh, bands at 4 k-points): 4 s on 4 vCPUs (AMD EPYC).", "Our DFT code, r²SCAN DFPT Γ-point phonons, permittivity and Born charges with their ground state (2 atoms, 6×6×6 k-mesh, further k-points of its own for the field's response): 8 s on 4 vCPUs (AMD EPYC).", "pydefect, finite-size charge corrections, 9 runs: 1 to 2 s each on 4 vCPUs, summing to 17 s.", "Its runs, timed or not, include those on the perfect crystal, and the semilocal search for the defect's structures."]}}